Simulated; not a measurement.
{"formula": "Sr3N2", "space_group": "R-3c", "property": "band gap", "method": {"name": "HSE06, without phonons or spin–orbit coupling, but for the values that name the coupling", "program": "dft", "known_error": "In our tests on 150 semiconductors to which it gave 1 to 4 eV, HSE06 missed the measured gap by 0.3 eV on average, and was up to about 1 eV too narrow in ionic ones."}, "notes": ["Coordinates of k are in the reciprocal axes of the conventional cell."], "structure": {"cell": {"a": 6.627, "c": 17.766}, "sites": [["Sr", "18e", 0.299, 0, 0.25], ["N", "12c", 0, 0, 0.1461]], "relaxed_in": "r²SCAN", "starting_structure": "a calculated one from the Alexandria database"}, "values": {"band_gap_eV": 1.01, "gap_type": "indirect", "valence_top_at": "zone-boundary point k = (0, 0.5, 1)", "conduction_bottom_at": "Γ", "least_direct_gap_eV": 1.15, "least_direct_gap_at": "Γ", "band_gap_with_spin_orbit_eV": 1.01}, "ground_state": {"method": "r²SCAN", "program": "dft", "energy_above_hull_meV_per_atom": 37, "band_gap_eV": 0.57, "magnetic_order": "none"}, "notes_on_the_results": {"notes": ["Spin–orbit coupling doesn't change the gap in r²SCAN on this structure, and so is taken not to change HSE06's.", "The remaining notes are on the crystal's structure and ground state.", "Another structure of this formula, one from the Materials Project in space group Ia-3, lies 17 meV per atom below the crystal."]}, "run_times": {"this_property": ["HSE06 single point with band energies (10 atoms, 4×4×4 k-mesh, bands at 1 k-point): 13 s on 16 vCPUs (AMD EPYC).", "r²SCAN+SOC single point with band energies (10 atoms, 4×4×4 k-mesh, with a search for the band edges over many further k-points): 7 s on 16 vCPUs (AMD EPYC).", "Together these used 5.3 vCPU-minutes.", "Of these, the runs added for a study of the band edges with spin–orbit coupling (methods run: r²SCAN+SOC) used 1.9 vCPU-minutes.", "A calculation may also rest on runs that weren't added for it."]}}